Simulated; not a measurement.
{"formula": "BeGeN2", "space_group": "I-42d", "property": "Seebeck coefficient against doping and temperature", "of": {"carriers": "electrons"}, "method": {"name": "Boltzmann equation at a constant relaxation time, on HSE06's bands with spin–orbit coupling, as our own script fitted them to its levels and r²SCAN's", "program": "The DFT code and BoltzTraP2 26.3.1", "known_error": "In our only tests with gaps over 1 eV in r²SCAN, on three oxides and TiCoSb, whose gaps reach 2.2 eV, it fell short of all 14 measured coefficients, typically by a third."}, "notes": ["BoltzTraP2 interpolated the bands from 377 k-points that symmetry leaves distinct, and misses further points near the edges by about 1 meV.", "Each mass is that of one parabolic band with as many electrons and the same conductivity or Seebeck coefficient.", "The values without an axis are for grains of all orientations side by side.", "While one sign of carrier conducts, the coefficient depends on how the relaxation time changes with energy, and not on its length. The second set of values has scattering in proportion to the density of states, which in doped crystals missed measurements by more, nearly always falling short, and sometimes had the wrong sign.", "The highest power factor is sought among the dopings of 10¹⁷ to 10²¹ per cm³ that give the coefficient the carriers' own sign, and leave the Fermi level within 0.5 eV of the gap.", "Doping only moves the Fermi level in the static crystal's bands, which is crude at 10²¹ per cm³. Phonon drag and polarons are left out, and whether the crystal can be so doped or so heated isn't calculated.", "The remaining notes are on the crystal's structure and ground state.", "The gap in r²SCAN is typically 20 to 30% too narrow, by our tests."], "values": {"net_doping_per_cm3": [1e+18, 1e+19, 1e+20, 1e+21], "seebeck_coefficient_microvolt_per_K": {"300 K": [-445, -253, -100, -26], "600 K": [-546, -350, -168, -51], "900 K": [-603, -406, -217, -75]}, "seebeck_coefficient_with_scattering_by_density_of_states_microvolt_per_K": {"300 K": [-381, -193, -65, -13], "600 K": [-484, -289, -122, -26], "900 K": [-544, -347, -166, -40]}, "seebeck_coefficient_by_axis_microvolt_per_K": {"a": {"300 K": [-449, -258, -103, -26], "600 K": [-551, -354, -172, -52], "900 K": [-607, -410, -219, -76]}, "c": {"300 K": [-438, -246, -95, -25], "600 K": [-538, -342, -163, -50], "900 K": [-597, -399, -211, -73]}}, "conductivity_over_relaxation_time_1e18_per_ohm_m_s": {"300 K": [0.076, 0.76, 7.6, 70], "600 K": [0.075, 0.75, 7.5, 69], "900 K": [0.074, 0.74, 7.3, 69]}, "conductivity_over_relaxation_time_by_axis_1e18_per_ohm_m_s": {"a": {"300 K": [0.069, 0.69, 7.2, 69], "600 K": [0.071, 0.71, 7.1, 69], "900 K": [0.071, 0.71, 7.1, 68]}, "c": {"300 K": [0.091, 0.9, 8.3, 71], "600 K": [0.085, 0.84, 8.1, 71], "900 K": [0.081, 0.8, 7.8, 70]}}, "fermi_level_above_the_conduction_band_bottom_eV": {"300 K": [-0.06, 0.0, 0.11, 0.45], "600 K": [-0.19, -0.07, 0.08, 0.45], "900 K": [-0.34, -0.16, 0.05, 0.44]}, "conductivity_mass_in_electron_masses": {"300 K": [0.37, 0.37, 0.37, 0.4], "600 K": [0.37, 0.37, 0.38, 0.41], "900 K": [0.38, 0.38, 0.38, 0.41]}, "seebeck_mass_in_electron_masses": {"300 K": [0.69, 0.7, 0.77, 0.86], "600 K": [0.75, 0.76, 0.78, 0.86], "900 K": [0.78, 0.78, 0.8, 0.87]}, "highest_power_factor_over_relaxation_time_1e10_W_per_m_K2_s": {"300 K": 7.6, "600 K": 22, "900 K": 42}, "doping_at_that_power_factor_per_cm3": {"300 K": 8e+19, "600 K": 2e+20, "900 K": 4e+20}, "seebeck_coefficient_at_that_power_factor_microvolt_per_K": {"300 K": -110, "600 K": -128, "900 K": -123}, "gap_of_these_bands_eV": 4.45}, "structure": {"cell": {"a": 4.177, "c": 8.429}, "sites": [["Be", "4a", 0, 0, 0], ["Ge", "4b", 0, 0, 0.5], ["N", "8d", 0.2321, 0.25, 0.125]], "relaxed_in": "r²SCAN", "starting_structure": "a calculated one from the Alexandria database"}, "ground_state": {"method": "r²SCAN", "program": "dft", "energy_above_hull_meV_per_atom": 0, "magnetic_order": "none"}, "notes_on_the_results": {"notes": ["The bands are r²SCAN's, corrected by a fit to HSE06's own levels at 60 k-points. Near the edges the fit misses a point that is left out of it by about 1 meV, on average.", "The bands have a gap of 4.45 eV, against a gap of 3.79 eV in r²SCAN with spin–orbit coupling.", "Within 0.3 eV of their bottom, the conduction bands have minima at the zone-boundary point k = (0, 0, 1) (one valley, shared by 2 bands) and at Γ (one valley, 0.06 eV higher). Here k is in the reciprocal axes of the conventional cell. Valleys with a barrier of under 15 meV between them count as one."]}, "run_times": {"this_property": ["r²SCAN+SOC single point with band energies, 3 runs (8 atoms, 128 k-points): from 9 s (bands at 66 k-points) to 18 s (bands at 194 k-points) on 16 vCPUs (AMD EPYC), summing to 39 s.", "r²SCAN+SOC single point with band energies (8 atoms, 128 k-points, bands at 12 k-points): 10 s on 4 vCPUs (AMD EPYC).", "Gaussian-process model of a hybrid's correction to the bands, 3 runs: 2 s each on 4 vCPUs (AMD EPYC), summing to 6 s.", "HSE06+SOC single point with band energies, 2 runs (8 atoms, 75 k-points, light settings): 35 s (bands at 20 k-points) and 36 s (bands at 28 k-points) on 16 vCPUs (AMD EPYC).", "BoltzTraP2, band interpolation and Boltzmann transport (8 atoms, 12 bands, 377 irreducible k-points): 9 s on 4 vCPUs (AMD EPYC).", "BoltzTraP2, band interpolation and search for valleys (8 atoms, 12 bands, 377 irreducible k-points): 5 s on 4 vCPUs (AMD EPYC).", "Together these used 31 vCPU-minutes."]}}